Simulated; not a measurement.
{"formula": "Sr2AlV11O22", "space_group": "Amm2", "property": "band gap", "method": {"name": "HSE06, without phonons or spin–orbit coupling", "program": "dft", "known_error": "In our tests on seven magnetic oxides of Ti or V, HSE06's gap was 0.9 to 2.2 eV wider than the measured one."}, "notes": ["Whether the gap is direct is judged in the zone of the magnetic cell, which is twice as large as the crystal's primitive cell and folds its bands.", "HSE06 can hold up moments and open a false gap in a compound that is really a metal, as many with one d electron or a mixed valence are.", "The remaining notes are on the crystal's structure and ground state.", "r²SCAN+U can choose the wrong magnetic order, or give one to a crystal that really has none."], "structure": {"cell": {"a": 13.135, "b": 5.747, "c": 10.077}, "sites": [["Sr", "2a", 0, 0, -0.0018], ["Sr", "2b", 0.5, 0, 0.3363], ["Al", "2a", 0, 0, 0.3339], ["V", "2b", 0.5, 0, 0.0007], ["V", "4c", 0.0996, 0, 0.6639], ["V", "4c", 0.2486, 0, 0.1676], ["V", "4c", 0.3963, 0, 0.6702], ["V", "8f", 0.2487, 0.2498, 0.4172], ["O", "2a", 0, 0, 0.5076], ["O", "2b", 0.5, 0, 0.8194], ["O", "4c", 0.1621, 0, 0.3382], ["O", "4c", 0.1705, 0, 0.8413], ["O", "4c", 0.3278, 0, 0.4925], ["O", "4c", 0.3345, 0, -0.0042], ["O", "4d", 0, 0.2334, 0.7448], ["O", "4e", 0.5, 0.2206, 0.5936], ["O", "8f", 0.1688, 0.2416, 0.0787], ["O", "8f", 0.3303, 0.2398, 0.2564]], "relaxed_in": "r²SCAN+U (U = 1 eV on V)", "starting_structure": "a calculated one from the Materials Project"}, "values": {"band_gap_eV": 1.31, "gap_type": "indirect, but nearly direct", "least_direct_gap_eV": 1.34, "sizes_of_the_largest_moments_within_atomic_spheres_μB": {"V": 1.47}}, "ground_state": {"method": "r²SCAN+U", "program": "dft", "energy_above_hull_meV_per_atom": 15, "band_gap_eV": 0.35, "magnetic_order": "antiferromagnetic"}, "notes_on_the_results": {"notes": ["The remaining notes are on the crystal's structure and ground state.", "The crystal's structure is within 0.1 Å of space group P-6m2."]}, "run_times": {"this_property": ["HSE06 single point with band energies (72 atoms, 9 k-points, bands at 2 k-points, spin-polarised): 2.1 min on 32 vCPUs (AMD EPYC)."]}}